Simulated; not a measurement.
{"material": "amorphous Si₈₇Zn₁₃ oxide", "family": "silicate glasses and oxynitrides", "design": {"base": "Si", "second": "Zn", "second_percent": 13, "third": null, "third_percent": 0, "fourth": null, "fourth_percent": 0, "nitrogen": 0}, "nominal_atomic_percent": {"O": 65.16, "Si": 30.31, "Zn": 4.53}, "method": "One cell of this glass, which learned potentials quenched from the melt and DFT then relaxed. One cell's values scatter about the glass's. Springs kept the hot anions from pairing. So fast a quench leaves more disorder than a real glass has, and the composition may really crystallise or unmix. VASP then calculated the cells in r²SCAN+rVV10 at one k-point, without spin. A cell counts as relaxed if no force is over 0.15 eV/Å. A learned potential proposes how the ions follow a strain or a field, and directions in which it slides are pinned. That can leave one cell's modulus a fifth too high. The moduli are Voigt's averages, an upper bound. Neighbours are counted within 1.32 times the cation's usual distance to its three nearest anions, and their means are over the cations. The mean bond length averages each kind of bond's median. The formation energy is from the elements' crystals and molecules, whose runs had their own cutoff and k-meshes, with no correction. The electrons' responses are plain r²SCAN's. The spectrum is of independent electrons on a finer mesh, with the empty bands raised by HSE06's shift. Tauc's line is fitted where α is 30,000 to 200,000 per cm, and no gap is given where it ends well below the cells' lowest transitions. The index is at 633 nm, from ε∞ in a finite field, with that spectrum's dispersion.", "check_against_measurements": {"summary": "Against measurements on dense films and bulk glasses of oxides and oxynitrides, this method's mean error, and its root-mean-square error in a change, were: density 1% low and 5% (45 cases); Young's modulus 18% low and 21% (29 cases); index 1% high and 3% (34 cases); dielectric constant κ 3% low and 37% (76 cases); Tauc gap 13% low and 23% (31 cases, and 1 with no value). Over amorphous materials of all sorts, they were 1% high and 2% for 50 bond lengths, and 1% high and 13% for 53 coordination numbers. No formation energy or thermal conductivity was compared.", "properties": {"density": {"bar": "met", "least_change_taken_as_resolved": "12%"}, "Young's modulus": {"bar": "missed, with an error in a change of 21% (23% among films), against a bar of 11% and 64% for predicting no change", "least_change_taken_as_resolved": "26%"}, "refractive index": {"bar": "missed, with an error in a change of 4.1% among films, against a bar of 3.5% and 19% for predicting no change", "least_change_taken_as_resolved": "7%"}, "dielectric constant κ": {"bar": "missed, with an error in a change of 37% (45% among films), against a bar of 15% and 90% for predicting no change", "least_change_taken_as_resolved": "45%"}, "Tauc gap": {"bar": "missed, with an error in a change of 23%, against a bar of 9% and 39% for predicting no change", "least_change_taken_as_resolved": "26%"}, "mean bond length": {"bar": "missed, with an error in a change of 2.7% among films, against a bar of 2% and 22% for predicting no change", "least_change_taken_as_resolved": "4%"}, "mean coordination number": {"bar": "missed, with an error in a change of 13% (15% among films), against a bar of 10% and 69% for predicting no change", "least_change_taken_as_resolved": "17%"}}}, "atoms_in_the_cell": {"O": 64, "Si": 30, "Zn": 4}, "density_g_per_cm3": 2.364, "youngs_modulus_gpa": 50.964, "mean_coordination": 3.912, "mean_bond_length_angstrom": 1.645, "formation_energy_ev_per_atom": -2.828, "bulk_modulus_gpa": 30.936, "shear_modulus_gpa": 20.794, "failures": [], "structure_from_the_learned_potential": {"cubic_cell_side_angstrom": 11.468, "positions_angstrom": {"O": [[9.311, 9.812, 3.503], [7.491, 11.397, 8.841], [6.303, 4.356, 7.597], [8.574, 8.248, 5.719], [3.022, 0.97, 7.425], [10.346, 7.521, 10.503], [5.977, 1.992, 8.415], [2.156, 11.247, 9.605], [3.368, 9.887, 7.748], [9.111, 0.462, 10.933], [0.936, 6.84, 8.947], [1.135, 5.648, 6.613], [0.607, 2.918, 8.95], [7.157, 2.471, 6.061], [7.771, 5.377, 1.801], [8.187, 5.848, 6.512], [4.654, 10.406, 3.604], [10.47, 6.585, 5.366], [2.878, 3.532, 1.417], [7.006, 10.102, 4.717], [10.537, 5.08, 9.511], [6.992, 3.499, 3.61], [6.004, 1.035, 4.247], [11.351, 1.949, 3.944], [2.191, 10.876, 2.836], [1.284, 6.645, 4.126], [6.86, 7.573, 2.848], [8.788, 9.506, 9.951], [4.829, 2.997, 11.18], [1.735, 10.087, 0.49], [3.342, 0.973, 4.727], [1.647, 5.811, 1.717], [6.95, 11.068, 2.226], [10.849, 2.164, 6.421], [5.983, 6.972, 7.81], [7.347, 2.884, 1.088], [8.029, 7.588, 0.348], [10.169, 1.322, 1.674], [2.765, 1.157, 0.256], [9.966, 7.162, 7.896], [3.375, 6.439, 7.699], [0.064, 4.299, 4.76], [2.533, 8.232, 2.311], [10.336, 2.859, 10.944], [1.075, 4.394, 11.069], [1.879, 2.727, 5.794], [9.334, 10.665, 5.999], [2.509, 10.067, 5.209], [4.778, 11.383, 9.26], [10.161, 11.467, 8.588], [4.191, 8.235, 5.981], [6.487, 1.042, 10.903], [0.276, 0.633, 11.169], [9.769, 9.427, 0.893], [0.191, 9.134, 2.573], [3.75, 6.13, 3.351], [8.585, 1.417, 4.103], [4.523, 2.781, 6.322], [5.488, 6.006, 5.717], [9.491, 7.373, 2.487], [0.379, 3.421, 1.879], [4.945, 1.684, 1.661], [1.648, 8.194, 6.807], [9.423, 3.593, 2.675]], "Si": [[1.659, 9.563, 2.031], [6.035, 2.148, 0.497], [6.655, 5.754, 6.916], [11.395, 3.805, 10.073], [3.35, 11.288, 8.524], [3.221, 10.978, 4.072], [2.354, 6.702, 2.885], [10.341, 1.331, 11.467], [3.212, 1.856, 6.074], [9.331, 7.011, 6.409], [1.763, 0.03, 11.149], [4.653, 6.961, 6.841], [9.2, 8.496, 11.128], [10.694, 2.62, 2.615], [7.162, 2.115, 4.474], [6.174, 10.993, 3.619], [1.774, 6.765, 7.575], [3.722, 2.348, 0.766], [8.939, 11.071, 9.519], [2.899, 9.131, 6.423], [8.545, 9.714, 5.028], [10.087, 8.878, 2.395], [0.4, 5.821, 5.18], [7.878, 3.861, 2.287], [5.959, 2.868, 7.089], [10.794, 6.653, 9.216], [0.351, 2.798, 5.288], [7.985, 6.989, 1.884], [6.183, 0.706, 9.355], [1.494, 4.325, 1.149]], "Zn": [[9.612, 0.95, 5.701], [5.405, 6.788, 3.573], [11.175, 1.483, 8.276], [8.687, 0.183, 2.47]]}}, "structure_relaxed_by_dft": {"cubic_cell_side_angstrom": 11.434, "positions_angstrom": {"O": [[9.282, 9.779, 3.51], [7.469, 11.348, 8.789], [6.279, 4.353, 7.589], [8.527, 8.219, 5.715], [3.028, 0.962, 7.383], [10.324, 7.494, 10.496], [5.969, 1.984, 8.4], [2.136, 11.237, 9.564], [3.331, 9.842, 7.728], [9.08, 0.46, 10.877], [0.945, 6.821, 8.935], [1.117, 5.609, 6.606], [0.633, 2.909, 8.931], [7.147, 2.462, 6.05], [7.742, 5.36, 1.782], [8.184, 5.814, 6.503], [4.62, 10.373, 3.578], [10.448, 6.586, 5.348], [2.887, 3.536, 1.411], [6.959, 10.054, 4.689], [10.502, 5.062, 9.467], [6.97, 3.496, 3.605], [5.985, 1.024, 4.232], [11.315, 1.929, 3.941], [2.166, 10.865, 2.811], [1.302, 6.647, 4.135], [6.852, 7.548, 2.876], [8.772, 9.472, 9.911], [4.825, 2.96, 11.141], [1.722, 10.044, 0.471], [3.328, 0.991, 4.694], [1.625, 5.799, 1.735], [6.923, 11.028, 2.194], [10.798, 2.192, 6.416], [5.984, 6.976, 7.775], [7.339, 2.851, 1.094], [7.995, 7.58, 0.354], [10.122, 1.317, 1.667], [2.752, 1.148, 0.272], [9.943, 7.16, 7.884], [3.376, 6.417, 7.666], [0.064, 4.294, 4.715], [2.538, 8.215, 2.31], [10.3, 2.861, 10.91], [1.069, 4.4, 11.04], [1.868, 2.731, 5.784], [9.259, 10.649, 6.0], [2.481, 10.053, 5.186], [4.76, 11.337, 9.227], [10.146, 0.001, 8.54], [4.178, 8.221, 5.947], [6.475, 1.004, 10.878], [0.268, 0.636, 11.14], [9.736, 9.415, 0.901], [0.194, 9.109, 2.575], [3.756, 6.103, 3.347], [8.562, 1.412, 4.077], [4.52, 2.787, 6.296], [5.487, 5.993, 5.689], [9.475, 7.341, 2.475], [0.396, 3.382, 1.867], [4.933, 1.665, 1.675], [1.631, 8.146, 6.764], [9.406, 3.598, 2.668]], "Si": [[1.657, 9.536, 2.018], [6.025, 2.113, 0.504], [6.651, 5.741, 6.901], [11.367, 3.799, 10.043], [3.334, 11.251, 8.489], [3.195, 10.961, 4.046], [2.361, 6.687, 2.887], [10.297, 1.332, 11.43], [3.207, 1.867, 6.046], [9.311, 6.996, 6.397], [1.752, 0.031, 11.113], [4.648, 6.955, 6.812], [9.174, 8.478, 11.102], [10.665, 2.607, 2.61], [7.139, 2.107, 4.461], [6.141, 10.952, 3.588], [1.771, 6.73, 7.555], [3.716, 2.335, 0.772], [8.918, 11.031, 9.467], [2.87, 9.103, 6.39], [8.495, 9.681, 5.023], [10.061, 8.851, 2.4], [0.405, 5.81, 5.161], [7.859, 3.85, 2.28], [5.946, 2.863, 7.078], [10.769, 6.639, 9.197], [0.342, 2.801, 5.275], [7.959, 6.969, 1.887], [6.168, 0.686, 9.327], [1.495, 4.317, 1.151]], "Zn": [[9.573, 0.961, 5.699], [5.415, 6.743, 3.629], [11.166, 1.483, 8.25], [8.663, 0.168, 2.467]]}}, "run_times": ["melt and quench on the learned potential PET-MAD-S 1.6 (with VASP's single points, to correct its pressure), 6 runs (98 to 101 atoms): 5,287 to 8,634 s each on 4 vCPUs (AMD EPYC).", "r²SCAN+rVV10 relaxation in VASP, 6 runs (98 to 101 atoms): 693 to 1,423 s each on 16 vCPUs (AMD EPYC, Intel Xeon).", "r²SCAN response to a field in VASP, 4 runs (98 to 101 atoms): 728 to 2,070 s each on 16 vCPUs (AMD EPYC, Intel Xeon).", "r²SCAN+rVV10 force constants in VASP, 4 runs (98 to 101 atoms): 816 to 1,805 s each on 16 vCPUs (AMD EPYC, Intel Xeon).", "r²SCAN+rVV10 elastic constants in VASP, 6 runs (98 to 101 atoms): 1,577 to 5,085 s each on 16 vCPUs (AMD EPYC, Intel Xeon).", "HSE06 levels in VASP, 4 runs (98 to 101 atoms): 142 to 224 s each on 16 vCPUs (AMD EPYC, Intel Xeon).", "r²SCAN optical spectrum in VASP, 4 runs (98 to 101 atoms): 376 to 846 s each on 16 vCPUs (AMD EPYC, Intel Xeon).", "r²SCAN response to a field in VASP (again, by damped steps, as the Born charges had missed their sum rule), 2 runs (100 to 101 atoms): 2,681 to 3,286 s each on 16 vCPUs (AMD EPYC)."]}